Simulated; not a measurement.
{"formula": "K6Au2HgO", "space_group": "C2/m", "property": "optical response and colour of a metal", "method": {"name": "r²SCAN", "program": "dft", "known_error": "In our tests on 21 metals, its reflectance near 633 nm missed the measured one by 4 percentage points in the median, but by 19 to 28 in copper, TiN and AuAl₂, and in an earlier test by 38 in VN."}, "notes": ["The spectrum is that of independent particles, without local fields or spin–orbit coupling. The free electrons' damping isn't calculated, but taken as 0.1 eV. The transitions between bands are smeared by 0.1 eV, and their lifetimes, which would smooth peaks and dips, are left out.", "A reflectance is a flat surface's at normal incidence, and the colour is that of its mirror reflection in daylight. They and ε are means over polarisations. The film is free-standing and has that mean ε, and the sunlight is AM1.5G. The sphere is far smaller than the wavelength, and a value for a range is a mean over photon energy. The dip is the lowest clear local minimum from 390 to 750 nm, and its place is only rough.", "r²SCAN puts the filled d bands of Au too high, so any transitions from them begin too low, in a true metal by some tenths of an eV.", "The lowest plasmon is taken as the first energy at which ε₁ rises through zero with an ε₂ under 2, or under 5 if that zero is sharp."], "structure": {"cell": {"a": 9.043, "b": 9.849, "c": 8.36, "beta": 114.13}, "sites": [["K", "4i", 0.2048, 0, 0.4467], ["K", "8j", 0.0623, 0.33, 0.7759], ["Au", "4i", 0.2203, 0, 0.8385], ["Hg", "2a", 0, 0, 0], ["O", "2d", 0, 0.5, 0.5]], "relaxed_in": "r²SCAN", "starting_structure": "a calculated one from the Alexandria database"}, "values": {"unscreened_plasma_energy_of_free_electrons_eV": 1.91, "least_unscreened_plasma_energy_over_polarisations_eV": 1.56, "polarisation_of_plasmon_and_onset": "in the direction in which the crystal conducts best", "lowest_plasmon_eV": null, "interband_onset_eV": null, "reflectance_percent": {"450 nm": 23, "550 nm": 18, "633 nm": 20, "650 nm": 20}, "permittivity_at_633_nm": {"ε1": 2.9, "ε2": 4.0}, "dip_in_reflectance": {"wavelength_nm": 540, "reflectance_percent": 18}, "interband_ε2": {"0.5 eV": 18, "0.75 eV": 10, "1 eV": 7.9, "1.25 eV": 5.5, "1.5 eV": 3.8, "2 eV": 4.1, "3 eV": 5.1, "5 eV": 2.0}, "colour_CIELAB": {"L*": 52, "a*": 4, "b*": -8, "C*": 9}, "sunlight_absorbed_by_an_opaque_piece_percent": 70, "daylight_through_a_10_nm_film_percent": 64, "width_of_hyperbolic_range_eV": 0.53, "absorption_of_a_small_sphere_in_water_um2_per_um3": {"400 to 700 nm": 18, "700 to 1350 nm": 17}, "mean_interband_ε2_from_800_to_2500_nm": 8.4}, "ground_state": {"method": "r²SCAN", "program": "dft", "energy_above_hull_meV_per_atom": 36, "magnetic_order": "none"}, "notes_on_the_results": {"notes": ["The free electrons' plasma energy is 1.91 eV (2.1 along b, 2.0 at 27° from c and 1.6 at 51° from a). The plasmon is given for light polarised in the direction in which the crystal conducts best. That polarisation's ε₁ first rises through zero at 1.49 eV, but with an ε₂ of 2.6 that is too damped to count as a plasmon. With such a loss a zero counts only if its width is under a fifth of its energy, and this one's width is 0.86 eV. That polarisation has no plasmon up to 19 eV.", "Up to 8 eV, the mean ε₂ of the transitions between bands has a local peak of 6.3 at 2.6 eV. For light polarised in the direction in which the crystal conducts best, the ε₂ of the transitions between bands is already over 1 at 0.3 eV, the lowest energy that is looked at, so no onset is given.", "At 633 nm, by axis, ε is 1.2 + 2.6i along b, 2.1 + 3.7i at 48° from c and 5.4 + 5.5i at 23° from a. Depending on the polarisation, the reflectance runs from 15 to 26%, a contrast of 11 points.", "Between 0.5 and 5 eV, a small sphere of it in water absorbs with its most prominent peak at 3.72 eV, where its cross-section for each volume is 73 μm² per μm³ and ε is −2.7 + 2.1i for the polarisation that absorbs most. The sphere's plasmon needs ε₁ near −3.5 and a small ε₂.", "From 3.15 eV to 3.68 eV the crystal is hyperbolic: ε₁ is negative for one polarisation and positive for another, and in both larger in size than ε₂. The loss matters least at 3.57 eV, where ε is −3.5 + 2.8i at 23° from a and 3.2 + 2.5i at 47° from c. Its lower end is set by the negative ε₁, and just beyond it ε is −6.8 + 6.8i at 22° from a. Its upper end is set by the positive ε₁, and just beyond it ε is 3.1 + 3.2i at 47° from c."]}, "run_times": {"this_property": ["r²SCAN single point with independent-particle optics (10 atoms, 180 k-points, 151 bands, k·p interpolation between the k-points): 79 s on 16 vCPUs (Intel Xeon)."]}}